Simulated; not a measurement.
{"formula": "RbBiCu2F8", "space_group": "I422", "property": "magnetic ground state among collinear orders", "method": {"name": "r²SCAN+U (U = 3 eV on Cu)", "program": "dft", "known_error": "It can choose the wrong order, or give one to a crystal that really has none, and on three antiferromagnets of divalent Cu in our tests, r²SCAN with a U made the strongest coupling 1.3 to 1.9 times the measured one. Its competing phases and elements may have used any of our builds. Put on one zero, their energies agreed within 0.13 meV per atom in nine of ten, but about one magnetic run in fifty ended in another state."}, "notes": ["The moments are spins alone, and a site's is that within a sphere whose radius is about 0.4 of its atom's shortest bond.", "The values with spin–orbit coupling rest on a further run, with no atom moved and the spins started along c. All the others leave it out.", "In our tests on five chlorides and bromides, the gap in r²SCAN with a U was up to 1.5 eV too narrow. We have tested no fluoride, whose gap may be several eV too narrow.", "With spin–orbit coupling a gap in r²SCAN+U is usually too narrow, so it needn't be nearer the real one than the gap without.", "Where Cu is beyond divalent, the gap and the moments can be false: r²SCAN with a U gave both to LaCuO₃, whose films are paramagnetic metals (Wang et al., arXiv:2504.07369, 2025)."], "caution": "Some of these results are doubtful; see the notes after them.", "structure": {"cell": {"a": 5.863, "c": 10.441}, "sites": [["Rb", "2a", 0, 0, 0], ["Bi", "2b", 0, 0, 0.5], ["Cu", "4d", 0, 0.5, 0.25], ["F", "16k", 0.1346, 0.3069, 0.626]], "relaxed_in": "r²SCAN+U (U = 3 eV on Cu)", "starting_structure": "a calculated one, made by putting other elements into a structure from the Materials Project or the Crystallography Open Database and relaxing it with the learned potential PET-OMat"}, "values": {"magnetic_order": "antiferromagnetic", "kind_of_order_is_decided_in_this_method": true, "net_moment_μB_per_formula_unit": 0.0, "site_moments_μB": {"Cu": [0.78, -0.78], "F": [0.05, -0.05]}, "with_spin_orbit": {"sizes_of_spin_moments_μB": {"Cu": 0.78}}, "without_it_on_the_same_k_points": {"sizes_of_spin_moments_μB": {"Cu": 0.78}}, "list_of_orders": [{"order": "the ground state's order (spins opposed in none of the Cu–Cu pairs at 4.15 Å and all at 5.22 Å)", "energy_meV_per_magnetic_atom": -1.6}, {"order": "spins opposed in half of the Cu–Cu pairs at 4.15 Å and none at 5.22 Å", "energy_meV_per_magnetic_atom": -1.3}, {"order": "spins opposed in half of the Cu–Cu pairs at 4.15 Å and all at 5.22 Å", "energy_meV_per_magnetic_atom": -1.2}, {"order": "spins opposed in half of the Cu–Cu pairs at 4.15 Å and half at 5.22 Å", "energy_meV_per_magnetic_atom": -1.2}, {"order": "spins opposed in all of the Cu–Cu pairs at 4.15 Å and none at 5.22 Å", "energy_meV_per_magnetic_atom": -0.8}, {"order": "parallel spins", "energy_meV_per_magnetic_atom": 0}]}, "ground_state": {"method": "r²SCAN+U", "program": "dft", "energy_above_hull_meV_per_atom": 33}, "notes_on_the_results": {"notes": ["By their coarse meshes of k-points, the list's energies can be several meV off.", "Spins are parallel out to 4.15 Å, and opposed in all of the Cu–Cu pairs at 5.22 Å and in none at 5.86 Å. The spins form alternating (001) layers, 5.2 Å apart.", "This is the lowest state found from eight collinear starts. The list's distances and energies, per Cu, are from rougher runs with fewer k-points, on the structure relaxed from parallel spins. With the full k-points, and relaxed only where that promised a gain, this state lies 1.6 meV per Cu below parallel spins. Relaxing this order promised next to no gain, so its structure is the one to which the parallel start relaxed. The list leaves out further states, from −0.5 up.", "The electrons with a U may settle in several states, and this is the lowest that a search found in this cell."]}}